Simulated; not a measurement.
{"formula": "ScTiIrO6", "space_group": "P-31c", "property": "relaxed structure and formation energy", "method": {"name": "r²SCAN", "program": "our DFT code", "known_error": "On oxides and halides in our tests, it missed measured formation enthalpies by 0.07 eV per atom and volumes by 1% on average. Its competing phases and elements may have used any of our builds. Put on one zero, their energies agreed within 0.13 meV per atom in nine of ten, but about one magnetic run in fifty ended in another state."}, "notes": ["A learned potential took the relaxation's first steps, and DFT finished it. No distortion of lower symmetry was looked for, except any that an order of spins or orbitals brings, so the crystal may be unstable against one.", "The values with spin–orbit coupling rest on a further run, with no atom moved and the spins started along c. All the others leave it out. In our tests on six compounds, our DFT code and VASP differed by 0.01 eV per atom on average in the coupling's effect on the formation energy.", "The hull is built from a list of measured and predicted phases of these elements, in the same method. Most of those were relaxed by a learned potential and then loosely by DFT, which in a few left the potential's cell as it was.", "In our tests the cohesive energies of 22 transition metals missed by 0.4 eV per atom on average, and a compound carries its elements' errors in proportion.", "The formation energy is relative to hcp Sc (ferromagnetic in r²SCAN, unlike the real metal; the moments lower that metal by about 40 meV per Sc atom), ω-Ti (lower in r²SCAN than its usual form), fcc Ir and O₂ molecules.", "Our list of phases has no other structure of this formula, so none was compared.", "The magnetic orders were compared without spin–orbit coupling, which is strong on Ir, and can change which is lowest.", "r²SCAN can choose the wrong magnetic order, or give one to a crystal that really has none."], "caution": "Some of these results are doubtful; see the notes after them.", "values": {"formation_energy_eV_per_atom": -2.427, "energy_above_hull_meV_per_atom": 74, "cohesive_energy_eV_per_atom": 6.08, "band_gap_eV": 0.05, "gap_is_direct": false, "least_direct_gap_eV": 0.09, "density_g_per_cm3": 6.3, "volume_Å3_per_atom": 11.17, "magnetic_order": "antiferromagnetic", "kind_of_order_is_decided_in_this_method": false, "net_moment_μB_per_formula_unit": 0.0, "formation_energy_with_spin_orbit_eV_per_atom": -2.445, "band_gap_with_spin_orbit_eV": 0.0, "dimensions_of_bonding": 3, "is_polar": false, "nearest_neighbours_Å": {"Ir–O": 1.96, "Ti–O": 1.96, "Sc–O": 2.13}, "neighbours": {"Sc": "6 O at 2.13 Å [ScO₆ octahedron]", "Ti": "6 O at 1.96 Å [TiO₆ octahedron, angles 85 to 93°]", "Ir": "6 O at 1.96 Å [IrO₆ octahedron, angles 84 to 93°]", "O": "1 Ti at 1.96 Å, 1 Ir at 1.96 Å and 1 Sc at 2.13 Å"}, "shortest_distances_of_other_pairs_Å": {"Ti–Ir": 2.9, "Sc–Ti": 3.7, "Sc–Ir": 3.7}, "lowest_mixture_of_other_formulas": [{"formula": "Sc2TiO5", "space_group": "Cmc2_1", "share_of_atoms": 0.444, "formation_energy_eV_per_atom": -3.663, "structure_is_from": "the Materials Project"}, {"formula": "IrO2", "space_group": "P4_2/mnm", "share_of_atoms": 0.333, "formation_energy_eV_per_atom": -0.949, "structure_is_from": "the Materials Project"}, {"formula": "TiO2", "space_group": "I4_1/amd", "share_of_atoms": 0.167, "formation_energy_eV_per_atom": -3.326, "structure_is_from": "the Materials Project"}, {"formula": "O2", "space_group": "C2/m", "share_of_atoms": 0.056, "formation_energy_eV_per_atom": -0.028, "structure_is_from": "the Materials Project"}], "energy_above_that_mixture_meV_per_atom": 74}, "structure": {"cell": {"a": 5.027, "c": 9.184}, "sites": [["Sc", "2b", 0, 0, 0], ["Ti", "2c", "1/3", "2/3", 0.25], ["Ir", "2d", "2/3", "1/3", 0.25], ["O", "12i", 0.0004, 0.3446, 0.1343]], "relaxed_in": "r²SCAN", "before_relaxation": {"source": "a calculated one from the Alexandria database", "space_group": "P-31c", "cell": {"a": 5.069, "c": 9.309}, "sites": [["Sc", "2b", 0, 0, 0], ["Ti", "2c", "1/3", "2/3", 0.25], ["Ir", "2d", "2/3", "1/3", 0.25], ["O", "12i", 0.0013, 0.3439, 0.1343]]}}, "notes_on_the_results": {"notes": ["Through its 6 O, Sc shares corners with 6 Ti and 6 Ir. Through its 6 O, Ti shares edges with 3 Ir, and corners with 6 Sc. Through its 6 O, Ir shares edges with 3 Ti, and corners with 6 Sc.", "The TiO₂ in the mixture lies 14 meV per atom below its usual form, which is in space group P4_2/mnm (COD 9001681).", "The magnetic order is undecided, since the lowest states are too close to rank with confidence.", "The Ir ions lie on a symmetry axis and, by a rough count from the net moment, may have their d level partly filled, and no run started from a Jahn–Teller distortion that alternates from ion to ion. So r²SCAN could have missed a gap that needs such a distortion, or an order of the orbitals or charges.", "The band gap is indirect, from a point near k = (0.66, −0.32, 0.47) to A. The least direct gap lies at A. Here k is in the reciprocal axes of the conventional cell.", "With spin–orbit coupling it has no gap, as the valence and conduction bands overlap by at least 0.03 eV.", "Without a U, the gap in r²SCAN of a compound with moments on an open d shell can be several times too narrow.", "By the formula's charges, its Ir has four 5d electrons, and in an octahedron spin–orbit coupling usually leaves such an ion with no moment (J = 0). So the real crystal may well have no moments on Ir, and no order of them. In our tests K₂OsBr₆ and Ba₂YIrO₆ kept their moments even with the coupling, though both are really non-magnetic (Warzanowski et al., doi:10.1103/PhysRevB.108.125120, 2023; and Hammerath et al., arXiv:1707.06027, 2017)."]}, "run_times": {"relaxation_and_ground_state": ["The learned potential PET-MAD, first guess at the structure, which DFT may not use (18 atoms): 8 s on 4 vCPUs (Intel Xeon).", "Our DFT code, r²SCAN single point, 6 runs (18 atoms): from 11 s (144 k-points, light settings) to 25 s (144 k-points, spin-polarised, light settings) on 4 vCPUs (AMD EPYC), summing to 1.7 min.", "Our DFT code, r²SCAN single point, 9 runs (spin-polarised): from 12 s (36 atoms, 72 k-points, light settings) to 60 s (36 atoms, 300 k-points) on 16 vCPUs (AMD EPYC), summing to 4.3 min.", "Our DFT code, r²SCAN relaxation, 2 runs (spin-polarised): 17 s (18 atoms, 256 k-points, 5 steps) and 56 s (36 atoms, 90 k-points, 7 steps) on 16 vCPUs (AMD EPYC).", "Our DFT code, r²SCAN single point with band energies, 4 runs (18 atoms, spin-polarised): from 14 s (196 k-points, bands at 10 k-points) to 51 s (600 k-points, bands at 145 k-points) on 16 vCPUs (AMD EPYC), summing to 2.1 min.", "Our DFT code, r²SCAN+SOC single point with band energies (18 atoms, 196 k-points, bands at 10 k-points): 31 s on 16 vCPUs (AMD EPYC).", "Together these used 2.3 vCPU-hours."]}}